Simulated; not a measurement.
{"formula": "Pt", "space_group": "P6_3/mmc", "property": "Bader charges", "method": {"name": "r²SCAN, with Bader's analysis of the density", "program": "our DFT code", "known_error": "In our tests on over 100 crystals, our DFT code's and VASP's mean charges of an element differed by 0.01 e in the median, and by about 0.3 e at most, in perchlorates, where our DFT code's match a calculation with all the electrons."}, "notes": ["A Bader charge is not an oxidation state: in a salt it's usually smaller, and in an alloy it also counts how the atoms share the space.", "Our own script averages the atoms' charges, and gives any maximum of the density on a bond between two like atoms of a non-metal or metalloid to those atoms.", "Electrons between the atoms, as in an electride, count as an atom's unless the density has a maximum there.", "The values leave out spin–orbit coupling."], "caution": "The crystal's structure or ground state is in some doubt; see the notes after the results.", "structure": {"cell": {"a": 2.759, "c": 9.31}, "sites": [["Pt", "2a", 0, 0, 0], ["Pt", "2c", "1/3", "2/3", 0.25]], "relaxed_in": "r²SCAN", "starting_structure": "a calculated one from the Alexandria database"}, "values": {"mean_charges_e": {"Pt": 0.0}, "mean_basin_volumes_Å3": {"Pt": 15.3}}, "ground_state": {"method": "r²SCAN", "program": "our DFT code", "energy_above_hull_meV_per_atom": 35, "magnetic_order": "none"}, "notes_on_the_results": {"notes": ["The remaining notes are on the crystal's structure and ground state.", "Another structure of this formula, a measured one (COD 4334349) in space group Fm-3m, lies 33 meV per atom below the crystal."]}, "run_times": {"this_property": ["Our DFT code, r²SCAN single point with Bader charges (4 atoms, 4,032 k-points): 12 s on 4 vCPUs (AMD EPYC)."]}}